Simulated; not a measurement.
{"material": "amorphous SiO₂/largely crystalline HfO₂ with an oxide layer of 75% W and 25% Lu", "family": "dipole layers between amorphous silica and largely crystalline hafnia", "design": {"dopant": "Lu", "codopant": "W", "share": 75}, "added_cations_1e14_per_cm2": {"Lu": 1.81, "W": 5.44}, "method": "Learned potentials made this structure. NEP89 quenched the two films, and PET-MAD relaxed them, and then, with every mass set to 25 u, melted the middle of the stack at 5000 K, held it at 3200 K for 4.5 ps, cooled it to 1400 K in 9 ps and then to 100 K, and relaxed it. r²SCAN at 500 eV (PAW, Γ point, dipole correction) then relaxed it for up to 12 steps, towards 0.12 eV/Å. Atoms tagged 0 stayed where the potentials put them, and those tagged 2 moved as one body. The undoped stacks' and crystalline oxides' values were calculated beforehand in the DFT code, with the same PAW files. A threshold shift is the vacuum step of a blank, which is the same stack with a layer of HfO₂, less this stack's.", "check_against_measurements": "This method missed its check: for six elements, differences between mean shifts were 0.32 V off, where 0.25 was allowed and predicting no change gives 0.44. That supports a large change's direction, and not its size. The other quantities are unchecked. No measured shift was compared for Lu. No measured shift was compared for W.", "limits": "There is no silicon channel, gate metal or fixed charge, and the layer was put at the interface by hand. The potentials have no explicit long-range electrostatics. PET-MAD's energies favour large dipoles more than r²SCAN's do, so it probably exaggerates differences between layers. The slab's free faces can set its gap. The melt's height is fixed by an assumed volume for each oxide, which the added thickness mostly repeats.", "note": "This is one small glass. Its step scatters from glass to glass by 0.6 to 1.2 V, depending on the layer, so only the mean of many is a prediction. A state's shares are as the DFT code divides it among the atoms, and another division would give other shares.", "zero_of_the_shifts": "The blank only adds HfO₂ to HfO₂, which should shift nothing, yet its vacuum step lies 0.26 ± 0.05 V from that of the stack with no layer, for an unknown cause. So the zero of these shifts is unsure by about that much, and those from the blank were mostly more negative than the measured ones. This layer's mean shift is negative from the blank and positive from the stack with no layer, so the calculation doesn't show which way it moves a threshold.", "threshold_shift_of_all_cells_V": {"mean": -0.038, "standard_error": 0.074, "cells": 126, "mean_from_the_stack_with_no_layer": 0.243}, "r2SCAN": {"vacuum_step_hafnia_less_silica_eV": -1.168, "slab_gap_eV": 2.827, "highest_filled_state_shares": {"O": 0.94, "Si": 0.0, "Hf": 0.04, "W": 0.0, "Lu": 0.02}, "lowest_empty_state_shares": {"O": 0.38, "Si": 0.02, "Hf": 0.04, "W": 0.56, "Lu": 0.0}, "threshold_shift_V": 0.077, "largest_force_left_eV_per_angstrom": 0.116, "dopants": {"Lu": {"effective_coordination_number": 5.89, "oxygen_bond_angstrom": 2.226, "share_of_its_oxygens_on_Si": 0.0, "share_of_its_oxygens_on_Hf": 0.58}, "W": {"effective_coordination_number": 4.1, "oxygen_bond_angstrom": 1.801, "share_of_its_oxygens_on_Si": 0.08, "share_of_its_oxygens_on_Hf": 0.48}}, "Si_O_Si_bridges": 47, "oxygens_on_one_Si": 2, "O_O_bonds": 0}, "structure_from_the_learned_potentials": {"cell_angstrom": [10.5, 10.5, 31.0], "elements": "O O O Si O O Si Si O O O O O O Si O O Si Si O O O Si O O Si Si Si Si O O O Si Si O O O O O O O O O Si O Si O O O O O O Si Si Si O Si O Si O Si O O Si O Si Si O O O O O O O Hf Hf O O O Hf O O O Hf O Hf Hf O O O O Hf O Hf O O Hf O Hf O Hf O O Hf O Hf O O O O O O Hf O O O O Hf Hf Hf O O O O O Hf O Hf O O O Hf Hf Hf O O Hf O Hf O O O O O O O O O O W O O W Lu O O O W W O O O Lu O W O W O O O O O O", "tags": "01010100010011000111100111110000001010000111001100110011100000001111001121211112211112222111111121111222212212222111221122211112121121122122112111111111111111111111111111111", "positions_angstrom": [[1.491, 1.993, 9.043], [2.333, 4.133, 10.475], [9.067, 2.102, 5.538], [4.615, 9.266, 11.979], [9.126, 8.83, 7.695], [2.332, 5.752, 12.481], [10.117, 4.784, 8.419], [3.852, 3.66, 6.707], [1.049, 8.034, 7.762], [4.701, 8.813, 10.421], [8.272, 7.332, 5.695], [5.706, 0.946, 8.265], [7.415, 2.123, 10.028], [0.622, 9.992, 9.266], [5.2, 6.271, 7.321], [8.322, 10.027, 5.5], [3.523, 3.583, 8.267], [0.795, 0.889, 10.02], [2.993, 4.372, 11.935], [9.107, 3.27, 11.854], [8.299, 9.667, 19.084], [2.605, 4.09, 5.794], [10.39, 8.672, 8.698], [1.68, 0.821, 11.392], [9.488, 6.146, 12.06], [8.569, 1.906, 11.174], [7.557, 9.802, 11.641], [8.944, 4.809, 11.328], [1.323, 4.971, 6.169], [8.034, 4.657, 5.891], [4.728, 7.453, 6.315], [4.507, 6.543, 8.769], [7.152, 0.854, 9.016], [3.943, 8.838, 6.611], [2.582, 7.358, 10.335], [4.949, 4.838, 6.617], [9.831, 4.761, 9.976], [9.481, 3.463, 7.715], [6.614, 1.457, 5.819], [8.233, 0.871, 7.797], [0.058, 4.29, 5.429], [7.32, 10.049, 10.018], [2.954, 2.869, 12.644], [3.825, 7.879, 9.424], [1.112, 4.947, 7.797], [1.286, 8.006, 6.149], [9.814, 1.314, 10.374], [3.771, 1.976, 10.345], [4.82, 10.1, 6.184], [6.773, 6.34, 7.582], [7.291, 4.987, 11.366], [10.007, 7.723, 9.949], [9.26, 3.594, 6.098], [5.319, 1.043, 6.674], [2.763, 2.92, 9.473], [3.566, 8.179, 12.639], [3.138, 1.465, 11.761], [9.29, 6.03, 7.78], [9.034, 8.709, 6.071], [0.013, 8.662, 5.421], [8.076, 6.075, 6.698], [2.578, 8.879, 5.761], [1.52, 6.485, 5.672], [8.101, 0.973, 6.174], [6.197, 9.295, 12.395], [2.343, 7.311, 11.956], [9.896, 7.654, 11.565], [0.862, 7.945, 12.227], [3.565, 8.89, 8.19], [4.25, 2.17, 6.278], [4.053, 0.266, 12.328], [8.047, 0.762, 12.213], [6.846, 5.398, 24.872], [0.308, 8.649, 18.976], [4.134, 5.635, 24.972], [4.54, 9.13, 21.3], [2.674, 5.295, 19.536], [10.189, 10.211, 21.031], [9.916, 0.052, 16.788], [4.251, 1.732, 25.012], [8.158, 0.283, 25.014], [10.264, 3.553, 21.067], [7.585, 4.1, 21.822], [1.573, 7.05, 20.13], [5.421, 0.447, 21.729], [6.916, 7.325, 24.186], [1.352, 3.591, 23.403], [5.213, 7.348, 25.405], [10.432, 3.515, 24.991], [7.934, 1.828, 19.942], [0.953, 6.565, 17.112], [1.324, 3.716, 19.78], [5.571, 5.17, 19.706], [1.65, 10.366, 19.898], [8.268, 1.298, 22.636], [5.12, 3.24, 16.985], [9.509, 9.105, 24.807], [3.335, 9.482, 22.915], [3.988, 5.216, 21.13], [1.621, 4.808, 15.054], [9.511, 1.636, 20.983], [7.975, 8.083, 25.579], [8.262, 6.208, 23.041], [9.125, 5.134, 24.566], [5.642, 1.981, 23.579], [4.09, 1.752, 20.927], [2.665, 2.141, 23.93], [4.845, 5.422, 23.157], [6.668, 8.59, 20.839], [2.28, 5.047, 24.409], [2.929, 0.024, 25.171], [8.434, 9.038, 23.097], [6.336, 3.903, 23.424], [2.165, 10.457, 17.853], [2.259, 0.942, 21.515], [2.513, 3.62, 21.551], [10.208, 6.794, 25.052], [4.124, 8.961, 24.641], [6.221, 7.105, 19.422], [8.772, 8.68, 21.049], [4.582, 3.682, 25.486], [5.442, 0.042, 25.132], [7.97, 3.322, 24.47], [3.749, 5.582, 16.753], [10.264, 7.311, 21.468], [9.207, 5.402, 21.183], [5.138, 3.434, 21.528], [9.336, 1.826, 24.349], [2.899, 2.358, 19.156], [0.157, 0.377, 24.959], [2.177, 8.775, 20.916], [6.782, 3.432, 20.042], [6.778, 0.142, 23.506], [5.661, 5.077, 16.441], [8.293, 6.95, 19.885], [2.828, 7.375, 24.868], [1.638, 0.245, 23.438], [0.413, 1.669, 19.303], [1.244, 6.852, 23.66], [5.749, 8.796, 23.239], [0.275, 1.832, 22.892], [10.491, 5.14, 22.996], [0.786, 8.821, 23.775], [0.156, 5.567, 19.615], [6.03, 2.755, 12.894], [2.796, 2.237, 16.499], [8.735, 8.72, 11.963], [4.732, 0.357, 17.176], [5.31, 8.44, 18.23], [3.677, 9.112, 17.649], [7.42, 3.687, 16.399], [3.535, 8.61, 16.031], [6.181, 4.436, 12.801], [9.099, 5.902, 17.989], [3.83, 10.34, 19.789], [6.817, 6.191, 17.539], [8.865, 7.863, 16.955], [1.94, 5.195, 16.681], [4.121, 1.941, 17.694], [2.737, 7.884, 18.55], [2.298, 6.324, 21.928], [4.597, 4.8, 11.911], [0.824, 1.666, 17.1], [9.94, 2.485, 15.514], [9.49, 9.216, 17.865], [5.72, 5.212, 14.42], [8.795, 3.834, 15.308], [5.307, 2.145, 19.274], [1.061, 3.848, 17.669], [9.533, 5.277, 15.944], [8.314, 4.49, 19.349], [4.556, 7.175, 20.731], [8.015, 4.32, 13.764]]}, "structure_after_r2SCAN": {"cell_angstrom": [10.5, 10.5, 31.0], "elements": "O O O Si O O Si Si O O O O O O Si O O Si Si O O O Si O O Si Si Si Si O O O Si Si O O O O O O O O O Si O Si O O O O O O Si Si Si O Si O Si O Si O O Si O Si Si O O O O O O O Hf Hf O O O Hf O O O Hf O Hf Hf O O O O Hf O Hf O O Hf O Hf O Hf O O Hf O Hf O O O O O O Hf O O O O Hf Hf Hf O O O O O Hf O Hf O O O Hf Hf Hf O O Hf O Hf O O O O O O O O O O W O O W Lu O O O W W O O O Lu O W O W O O O O O O", "tags": "01010100010011000111100111110000001010000111001100110011100000001111001121211112211112222111111121111222212212222111221122211112121121122122112111111111111111111111111111111", "positions_angstrom": [[1.491, 1.993, 9.043], [2.303, 4.137, 10.468], [9.067, 2.102, 5.538], [4.628, 9.272, 11.974], [9.126, 8.83, 7.695], [2.331, 5.759, 12.497], [10.117, 4.784, 8.419], [3.852, 3.66, 6.707], [1.049, 8.034, 7.762], [4.704, 8.819, 10.416], [8.272, 7.332, 5.695], [5.706, 0.946, 8.265], [7.411, 2.127, 10.018], [0.538, 10.031, 9.282], [5.2, 6.271, 7.321], [8.322, 10.027, 5.5], [3.523, 3.583, 8.267], [0.778, 0.918, 10.042], [2.997, 4.394, 11.908], [8.943, 3.345, 11.926], [7.739, 10.15, 19.287], [2.605, 4.09, 5.794], [10.39, 8.672, 8.698], [1.713, 0.812, 11.378], [9.53, 6.173, 12.026], [8.529, 1.957, 11.207], [7.567, 9.814, 11.638], [8.877, 4.868, 11.323], [1.323, 4.971, 6.169], [8.034, 4.657, 5.891], [4.728, 7.453, 6.315], [4.507, 6.543, 8.769], [7.152, 0.854, 9.016], [3.943, 8.838, 6.611], [2.596, 7.358, 10.348], [4.949, 4.838, 6.617], [9.775, 4.725, 9.973], [9.481, 3.463, 7.715], [6.614, 1.457, 5.819], [8.233, 0.871, 7.797], [0.058, 4.29, 5.429], [7.329, 10.051, 10.013], [2.979, 2.892, 12.63], [3.829, 7.878, 9.426], [1.112, 4.947, 7.797], [1.286, 8.006, 6.149], [9.847, 1.433, 10.476], [3.778, 2.0, 10.34], [4.82, 10.1, 6.184], [6.773, 6.34, 7.582], [7.244, 5.146, 11.318], [10.029, 7.72, 9.943], [9.26, 3.594, 6.098], [5.319, 1.043, 6.674], [2.755, 2.928, 9.472], [3.581, 8.189, 12.642], [3.159, 1.478, 11.755], [9.29, 6.03, 7.78], [9.034, 8.709, 6.071], [0.013, 8.662, 5.421], [8.076, 6.075, 6.698], [2.578, 8.879, 5.761], [1.52, 6.485, 5.672], [8.101, 0.973, 6.174], [6.211, 9.277, 12.383], [2.353, 7.318, 11.969], [9.922, 7.679, 11.56], [0.883, 7.977, 12.226], [3.565, 8.89, 8.19], [4.25, 2.17, 6.278], [4.088, 0.282, 12.311], [8.008, 0.783, 12.211], [6.278, 5.931, 25.07], [-0.203, 9.212, 19.12], [3.566, 6.168, 25.17], [3.986, 9.648, 21.506], [2.16, 5.816, 19.717], [9.609, 10.728, 21.214], [9.347, 0.682, 17.05], [3.683, 2.265, 25.209], [7.59, 0.816, 25.212], [9.715, 4.09, 21.256], [7.048, 4.629, 22.02], [1.066, 7.59, 20.298], [4.861, 0.964, 21.945], [6.348, 7.858, 24.383], [0.784, 4.124, 23.601], [4.644, 7.881, 25.603], [9.864, 4.048, 25.189], [7.403, 2.359, 20.151], [0.735, 6.917, 17.275], [0.778, 4.262, 19.977], [5.07, 5.72, 19.965], [1.123, 10.893, 20.078], [7.707, 1.834, 22.836], [4.871, 3.775, 17.356], [8.94, 9.638, 25.005], [2.766, 10.006, 23.114], [3.442, 5.759, 21.332], [1.094, 5.185, 15.186], [8.975, 2.163, 21.188], [7.406, 8.616, 25.776], [7.693, 6.741, 23.239], [8.556, 5.668, 24.764], [5.073, 2.515, 23.776], [3.525, 2.294, 21.193], [2.097, 2.674, 24.128], [4.276, 5.955, 23.355], [6.084, 9.07, 21.037], [1.712, 5.58, 24.607], [2.361, 0.557, 25.369], [7.865, 9.572, 23.294], [5.768, 4.436, 23.622], [1.667, 11.071, 18.007], [1.693, 1.464, 21.714], [1.964, 4.163, 21.768], [9.639, 7.328, 25.249], [3.556, 9.495, 24.839], [5.668, 7.635, 19.573], [8.215, 9.193, 21.251], [4.013, 4.215, 25.684], [4.874, 0.576, 25.33], [7.401, 3.855, 24.668], [3.397, 5.921, 16.707], [9.698, 7.847, 21.662], [8.658, 5.933, 21.384], [4.59, 3.971, 21.741], [8.767, 2.36, 24.546], [2.417, 2.931, 19.407], [-0.412, 0.91, 25.157], [1.569, 9.312, 21.131], [6.264, 3.971, 20.251], [6.21, 0.675, 23.704], [5.318, 5.494, 16.44], [7.734, 7.465, 20.059], [2.259, 7.908, 25.065], [1.07, 0.778, 23.636], [-0.086, 2.193, 19.526], [0.676, 7.386, 23.858], [5.181, 9.329, 23.436], [-0.289, 2.368, 23.09], [9.921, 5.674, 23.189], [0.218, 9.354, 23.972], [-0.37, 6.126, 19.821], [6.1, 3.023, 13.091], [2.394, 3.184, 16.83], [8.765, 8.754, 11.947], [4.164, 0.985, 17.338], [4.803, 8.999, 18.361], [3.174, 9.699, 17.815], [7.033, 4.103, 16.242], [3.011, 9.194, 16.2], [6.133, 4.691, 12.818], [8.598, 6.412, 18.19], [3.278, 10.871, 19.996], [6.311, 6.615, 17.663], [8.401, 8.387, 17.145], [1.574, 5.478, 16.799], [3.695, 2.572, 17.979], [2.205, 8.515, 18.736], [1.743, 6.858, 22.115], [4.58, 4.852, 11.809], [0.373, 2.217, 17.33], [9.661, 3.03, 15.625], [8.949, 9.779, 18.058], [5.521, 5.511, 14.355], [8.537, 4.383, 15.368], [4.795, 2.616, 19.556], [0.439, 4.351, 17.907], [9.086, 5.84, 16.156], [7.788, 4.999, 19.522], [3.947, 7.723, 20.838], [7.969, 4.869, 13.728]]}, "run_times": ["melt and quench of 2 cells with the learned potential PET-MAD, 64 runs (173 atoms): 2,756 to 6,761 s each on 4 vCPUs (AMD EPYC, Intel Xeon).", "r²SCAN relaxation, 127 runs (173 atoms): 136 to 1,190 s each on 16 vCPUs (AMD EPYC, Intel Xeon).", "HSE06 single point, 4 runs (173 atoms): 491 to 932 s each on 16 vCPUs (AMD EPYC, Intel Xeon)."]}